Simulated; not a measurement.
{"title": "A matched pair for the selective deposition of Ru: Ru(EtCp)(NC₄H₄), with AcOH as the inhibitor, on Ru(0001) and on SiOCH", "precursor": "Ru(EtCp)(NC₄H₄) [(ethylcyclopentadienyl)(pyrrolyl)ruthenium]", "inhibitor": "AcOH [acetic acid]", "co-reactant": "H₂ [hydrogen]", "series": ["Selective deposition: each precursor, after AcOH [acetic acid], on two surfaces. The first is bare Ru(0001), and the second is methylated amorphous SiO₂ (a model of SiOCH), with 2.8 Si–CH₃ and 1.4 OH per nm²", "Selective deposition: Ru(EtCp)(NC₄H₄) [(ethylcyclopentadienyl)(pyrrolyl)ruthenium], after each inhibitor, on two surfaces. The first is bare Ru(0001), and the second is methylated amorphous SiO₂ (a model of SiOCH), with 2.8 Si–CH₃ and 1.4 OH per nm²"], "method": "Plane-wave PAW DFT, on periodic slabs. Learned potentials quenched any glass and proposed the poses and paths, and r²SCAN+rVV10 refined the lowest, so it gives the structures, bond lengths and charges. The other functionals' energies are single points on those structures, with hybrids only where the slab has a gap. A lower pose or path may exist, and only a few sorts of first reaction were searched. On a layer those were up to three sorts at what is left of the surface, and one attack on the inhibitor.", "known_errors": "Such calculations failed our test of whether they predict a measured selectivity. A kinetic rule, which we fixed beforehand, turned their energies into a call of growth on one surface, on the other, or with no selectivity. It was right for 22 of 50 published cases (44%), where always saying “no selectivity” is right for 25. Of the 25 selective cases it got 6 and had 3 backwards, and it called 9 of the other 25 selective. Where all the functionals agreed it was right for 19 of 38. On 24 further cases it got 11, as does that same guess. This tests the slabs, the energies and that rule together, and says nothing of any one energy's accuracy. The simpler comparisons of rates that are given here weren't tested themselves, and neither they nor the methods' agreement should be read as a forecast of whether or where a film grows. Each surface is one small, ideal patch, which is taken to stay as it is. A rate is that of the most reactive site that was found, however scarce, so a face with few such sites can seem as reactive as one with many. Steps, grain boundaries, dirt, later reactions, the precursor's decomposition in the gas and the growth of nuclei are left out, so a ratio of first steps' rates isn't a film's selectivity. This method's transition states missed our check against measurements: r²SCAN+rVV10 put 18 of 19, mostly of small molecules on silicon and metals, lower against the gas than experiments do, and was off by 0.38 eV on average (76% of their mean size, or 3.7 decades in a rate at 250 °C), and rev-vdW-DF2 by 0.30 eV (59%). A second check judged r²SCAN+rVV10's mean errors by pass marks that we fixed beforehand. Its measurements are mostly of small molecules, and its desorptions mostly of weakly bound ones, near 200 K. The 55 free-energy barriers to desorption from metals were 22% off, mostly too high, which passes, but is no better than guessing one value for all (rev-vdW-DF2 was 30% off, mostly too low, and misses). Without Au and Ag r²SCAN+rVV10's error is 32%, which would miss. The 31 on bare oxides and graphite were 18% off, which passes (rev-vdW-DF2 was 29% off, and misses). The 20 prefactors of desorption were 1.5 decades off, mostly too high, which only just passes, but is no better than guessing one value for all. The 16 free-energy barriers to a first reaction on metals were 26% off, mostly too low, which misses (rev-vdW-DF2 was 26% off, mostly too low, and misses). The 14 free-energy barriers to a layer's decomposition on metals were 51% off, mostly too high, which misses, and is no better than guessing one value for all (rev-vdW-DF2 was 50% off, and misses). The worst was four times too high, in a perfect layer that left its fragments no free site, and 3 more layers gave no value. The 10 chances that a precursor reacts at a collision were 4.2 decades off, too high in 8, which misses, and is no better than guessing one value for all (rev-vdW-DF2 was 4.0 decades off, too high in 8, and misses). About half of those references are our estimates from the dose that saturates a face, whereas the calculation is for its best site. The 12 chances that H₂ or CH₄ reacts at a collision with a metal were 1.6 decades off, too high in 12, which passes (rev-vdW-DF2 was 1.0 decades off, too high in 10, and passes). The 43 full layers' densities were 27% off, which misses. On metals the outcome was right for 42 of 43 molecules that react on heating, and 18 of 27 that leave whole, which misses. Another 5 of its slowest cases hadn't ended. No rate was checked for a precursor of Mo, Ru or Hf, on a native oxide, or for any precursor on a layer. The SiOCH slab may not be in its lowest form. ", "definitions": "Energies are electronic ones, in eV, with no zero-point term. A binding energy, a top and a reaction energy count from the surface and the molecule apart, and are negative where they lie lower. A reaction's top is its highest saddle, or what stands in for one, and its products may lie higher still. Its barrier is that top above the whole molecule's bound state, as it's given. No barrier was searched between that state and the gas or a path's start, so the desorption barrier is taken as the binding's size. A reaction's values are those of the site where its path was followed, and its product may lie lower at another. A table of the fastest reaction's rates takes each method's own fastest at each temperature. But on a layer each reaction's way in from the gas was followed too, and gives the top where it's the harder step. A layer's loss counts from the intact layer, with any co-reactant apart. It's that of one of the better-held molecules, so a weaker one may go sooner, and the last ones later. A method that has no value for it is given r²SCAN+rVV10's in the fates. Those and the uptakes are a freshly dosed layer's, before any co-reactant. A star marks what is bound to the surface, and ·H a molecule or ligand that has taken up a hydrogen.", "rates": {"about": "Rates are by transition-state theory, from each named method's energies on r²SCAN+rVV10's structures, with a value for each temperature. The spread is the range of the methods' logarithms. rev-vdW-DF2 and optB88-vdW are close kin, so their agreement shows little. Gases are ideal, with their translation, rigid rotation, symmetry number and spin. Calculated vibrations are r²SCAN+rVV10's harmonic ones, of the whole molecule and of the surface's light atoms that it engages. A small imaginary one counts as real, and any under 50 cm⁻¹ is raised to that. Estimated vibrations come from a rule of ours, which turns a gas's rigid motions into soft vibrations and is fitted to calculated ones, so their prefactors are only typical ones. On 919 calculated states, most of them outside that fit, it misses the free energy's thermal part by 12% on average (about 13-fold in a rate at 280 °C), and by far more with bulky ligands, so it's shifted to match a like calculated state where there is one. For a bulky precursor that is bonded or reacting on an insulator's layer, that shift instead comes from fits of ours to how tightly its structure is held, made on about 4,000 calculated states. With each face left out in turn, they miss those states' thermal part by 5% on average (about threefold in a rate at 250 °C). They're less sure in the most crowded states, and at a top that is no saddle. On a conductor's layer the same fits are used, and are less sure, since they were made on insulators. They're corrected there by half of their mean miss on the clean face, for that precursor or else for others. Every site is taken to cover 0.2 nm², to match the calculated one, to ignore its neighbours and to trap each molecule that strikes it while it's empty. Desorption follows from that by detailed balance. “At once” marks a constant over kT/h, about 10¹³ s⁻¹, where this theory fails and no spread is given. A reaction's rate is how fast an unreacted site is converted for good, if that were its only reaction. A product can fall back until its by-product leaves, or until a further step uses it up, which is assumed to take a second. Only the time that a site spends unreacted is counted, so a rate can exceed that step's. A layer's group that leaves as a molecule counts as lost only once it's in the gas. An H atom that splits off an arriving molecule on a metal is assumed not to return. The rate includes the wait for a molecule, so it can't exceed the collisions, and methods that all reach that limit may still differ on the barrier. Tunnelling, other conformers and a weakly bound molecule's free gliding are left out, so the spread isn't the whole error. These are single steps on an ideal face, and not rates of growth.", "celsius": [150, 250, 350], "pressures_Pa": {"precursor": 10, "inhibitor": 100, "co-reactant": 100}}, "surfaces": {"Ru(0001)": {"is": "bare Ru(0001)", "work_function_eV": {"r²SCAN+rVV10": 5.15}}, "SiOCH": {"is": "methylated amorphous SiO₂ (a model of SiOCH), with 2.8 Si–CH₃ and 1.4 OH per nm²", "note": "This is one patch of 1.5 nm² of one glass, whose sites differ from each other and from other patches'. It has strained small rings, and hollows about 5 Å deep. Its methyls are all on top, where a real low-k film also has them inside, and often pores.", "slab's_band_edges_from_the_vacuum_eV": {"r²SCAN+rVV10": {"highest_filled": -7.73, "lowest_empty": -1.43}, "HSE06-D3(BJ)": {"highest_filled": -8.57, "lowest_empty": -1.24}}}}, "precursor_on_the_clean_surfaces": {"Ru(0001)": {"cell": "1.01 nm², 64 atoms before the gas, 3×3 k-points and 510 eV", "doubts": ["Some of these results are doubtful; see the notes after them."], "whole_molecule": {"held_by": "3 bonds between its Ru and the face's Ru, 1 bond between its N and the face's Ru and 4 bonds between its C and the face's Ru", "shortest_distances_Å": {"its Ru to the face's Ru": 2.59, "its N to the face's Ru": 2.06, "its C to the face's Ru": 2.23}, "its_most_stretched_bond": "Ru–C, by 99%", "bader_charge_of_the_bound_molecule_e": -0.42, "binding_energy_eV": {"r²SCAN+rVV10": -4.36, "rev-vdW-DF2": -3.93, "optB88-vdW": -3.88, "spread": "0.48 eV (11%)"}, "vibrations": "calculated", "desorption": {"log10_prefactor_per_second_at_250_C": 18.6, "log10_rate_constant_per_second": {"r²SCAN+rVV10": [-33.1, -23.2, -16.5], "rev-vdW-DF2": [-28.1, -19.1, -13.1], "optB88-vdW": [-27.4, -18.6, -12.6], "spread": [5.7, 4.6, 3.9]}}}, "fastest_reaction_by_r²SCAN+rVV10_at_250_C": {"equation": "Ru(EtCp)(NC₄H₄) → C₁₁H₁₂NRu* + H*, by C–H scission", "doubts": ["Some of these results are doubtful; see the notes after them."], "sort": "scission of one of its C–H bonds", "lengths_at_its_top_Å": {"C–H, parting": 1.48}, "bader_charge_of_the_gas's_atoms_at_its_end_e": -0.92, "reaction_energy_eV": {"r²SCAN+rVV10": -4.1, "rev-vdW-DF2": -3.65, "optB88-vdW": -3.49, "spread": "0.61 eV (15%)"}, "vibrations": "calculated and estimated", "log10_prefactor_per_second_at_250_C": 13.3, "notes_on_the_results": {"doubts": ["By r²SCAN+rVV10 at 250 °C its H could return within a second, so its rate holds only if that H is carried off.", "On its path the molecule comes near its periodic image, so the values include that contact."]}}, "other_reactions": [{"equation": "Ru(EtCp)(NC₄H₄) → Ru(EtCp)* + NC₄H₄*", "doubts": ["Some of these results are doubtful; see the notes after them."], "r²SCAN+rVV10": {"reaction_energy_eV": -3.98}, "notes_on_the_results": {"doubts": ["At 250 °C its product mostly falls back.", "One of its bonds parts where no saddle was located, so its saddle is that of another stage.", "On its path the molecule comes near its periodic image, so the values include that contact."]}}], "notes_on_the_results": {"doubts": ["The bound molecule comes within 2.4 Å of its periodic image, so its energy includes that contact.", "The bound molecule has a bond far longer than in the gas (Ru–C, by 99%), so it's only loosely called whole. Its binding, and the barriers that count from it, are those of a molecule that has already opened or partly come apart."]}}, "SiOCH": {"cell": "1.45 nm², 109 atoms before the gas, 1×1 k-points and 540 eV", "whole_molecule": {"held_by": "1 hydrogen bond between its N and the face's H", "shortest_distances_Å": {"its N to the face's H": 1.65}, "bader_charge_of_the_bound_molecule_e": 0.07, "binding_energy_eV": {"r²SCAN+rVV10": -1.06, "rev-vdW-DF2": -1.01, "optB88-vdW": -1.28, "HSE06-D3(BJ)": -1.19, "ωB97M-V": -1.08, "spread": "0.27 eV (25%)"}, "vibrations": "calculated", "desorption": {"log10_prefactor_per_second_at_250_C": 18.4, "log10_rate_constant_per_second": {"r²SCAN+rVV10": [7.0, 9.2, 10.6], "rev-vdW-DF2": [7.5, 9.6, 11.0], "optB88-vdW": [4.3, 7.0, 8.9], "HSE06-D3(BJ)": [5.3, 7.8, 9.5], "ωB97M-V": [6.7, 8.9, 10.4], "spread": [3.2, 2.6, 2.1]}}}, "fastest_reaction_by_r²SCAN+rVV10_at_250_C": {"equation": "O–H* + Ru(EtCp)(NC₄H₄) → O–Ru(EtCp)* + pyrrole", "doubts": ["Some of these results are doubtful; see the notes after them."], "sort": "exchange of its NC₄H₄ with the face's O–H", "lengths_at_its_top_Å": {"O–H, parting": 1.63, "H–N, forming": 1.06, "Ru–O, forming": 2.59}, "reaction_energy_with_the_by_product_in_the_gas_eV": {"r²SCAN+rVV10": 1.07, "rev-vdW-DF2": 0.98, "optB88-vdW": 0.75, "HSE06-D3(BJ)": 1.01, "ωB97M-V": 1.13, "spread": "0.38 eV (36%)"}, "the_same_with_the_product_settled_to_a_lower_form_which_the_rates_do_not_use_eV": {"r²SCAN+rVV10": 0.97, "rev-vdW-DF2": 0.88, "optB88-vdW": 0.6, "HSE06-D3(BJ)": 0.91, "ωB97M-V": 1.03, "spread": "0.43 eV (44%)"}, "desorption_barrier_of_the_by_product_eV": {"r²SCAN+rVV10": 1.31, "rev-vdW-DF2": 1.18, "optB88-vdW": 1.32, "HSE06-D3(BJ)": 1.19, "ωB97M-V": 1.22, "spread": "0.14 eV (11%)"}, "vibrations": "calculated", "log10_prefactor_per_second_at_250_C": 12.3, "notes_on_the_results": {"doubts": ["Its rate has the by-product leave before the product takes its settled form. If the two go together, the reaction may last more readily than its rate says, by up to 1.0 decades in r²SCAN+rVV10 at 250 °C."]}}, "other_reactions": [{"equation": "O–H* + Ru(EtCp)(NC₄H₄) → O–Ru(NC₄H₄)* + EtCpH", "r²SCAN+rVV10": {"reaction_energy_with_the_by_product_in_the_gas_eV": 2.3}, "notes_on_the_results": {"doubts": ["A path with a saddle 0.12 eV lower was passed over, for its poorer product or its other stages."]}}]}}, "inhibitor_on_the_clean_surfaces": {"Ru(0001)": {"cell": "1.01 nm², 64 atoms before the gas, 3×3 k-points and 540 eV", "whole_molecule": {"held_by": "1 bond between its O and the face's Ru", "shortest_distances_Å": {"its O to the face's Ru": 2.15}, "its_most_stretched_bond": "O–H, by 4%", "bader_charge_of_the_bound_molecule_e": -0.04, "binding_energy_eV": {"r²SCAN+rVV10": -1.11, "rev-vdW-DF2": -0.92, "optB88-vdW": -0.95, "spread": "0.19 eV (17%)"}, "vibrations": "calculated", "desorption": {"log10_prefactor_per_second_at_250_C": 16.7, "log10_rate_constant_per_second": {"r²SCAN+rVV10": [4.2, 6.6, 8.2], "rev-vdW-DF2": [6.4, 8.4, 9.7], "optB88-vdW": [6.1, 8.1, 9.5], "spread": [2.2, 1.8, 1.5]}}}, "fastest_reaction_by_r²SCAN+rVV10_at_250_C": {"equation": "AcOH → OAc* + H*, by O–H scission", "doubts": ["Some of these results are doubtful; see the notes after them."], "sort": "scission of its O–H bond", "lengths_at_its_top_Å": {"O–H, parting": 1.25}, "bader_charge_of_the_gas's_atoms_at_its_end_e": -0.89, "vibrations": "calculated and estimated", "log10_prefactor_per_second_at_250_C": 12.8, "notes_on_the_results": {"doubts": ["Its reaction energy is that of a lower form of the product, to which no way was calculated."]}}, "other_reactions": [{"equation": "AcOH → C₂H₃O₂* + H*, by C–H scission", "doubts": ["Some of these results are doubtful; see the notes after them."], "notes_on_the_results": {"doubts": ["Its reaction energy is that of a lower form of the product, to which no way was calculated."]}}]}, "SiOCH": {"cell": "1.45 nm², 109 atoms before the gas, 1×1 k-points and 540 eV", "doubts": ["Some of these results are doubtful; see the notes after them."], "whole_molecule": {"held_by": "1 hydrogen bond between its O and the face's H and 1 hydrogen bond between its H and the face's O", "shortest_distances_Å": {"its O to the face's H": 1.76, "its H to the face's O": 1.98}, "bader_charge_of_the_bound_molecule_e": 0.01, "binding_energy_eV": {"r²SCAN+rVV10": -0.85, "rev-vdW-DF2": -0.79, "optB88-vdW": -0.95, "HSE06-D3(BJ)": -0.86, "ωB97M-V": -0.85, "spread": "0.16 eV (19%)"}, "vibrations": "calculated", "desorption": {"log10_prefactor_per_second_at_250_C": 17.1, "log10_rate_constant_per_second": {"r²SCAN+rVV10": [8.2, 9.9, 11.1], "rev-vdW-DF2": [8.9, 10.5, 11.5], "optB88-vdW": [7.0, 8.9, 10.2], "HSE06-D3(BJ)": [8.1, 9.9, 11.0], "ωB97M-V": [8.2, 9.9, 11.1], "spread": [1.9, 1.6, 1.3]}}}, "fastest_reaction_by_r²SCAN+rVV10_at_250_C": {"equation": "OH* + AcOH → OAc* + H₂O", "sort": "condensation of its O–H with the face's O–H group", "lengths_at_its_top_Å": {"O–H, parting": 1.18, "Si–O, parting": 1.8, "H–O, forming": 1.21, "Si–O, forming": 1.83}, "reaction_energy_with_the_by_product_in_the_gas_eV": {"r²SCAN+rVV10": 0.08, "rev-vdW-DF2": 0.09, "optB88-vdW": 0.02, "HSE06-D3(BJ)": 0.06, "ωB97M-V": 0.04, "spread": "0.07 eV"}, "desorption_barrier_of_the_by_product_eV": {"r²SCAN+rVV10": 0.4, "rev-vdW-DF2": 0.36, "optB88-vdW": 0.4, "HSE06-D3(BJ)": 0.39, "ωB97M-V": 0.37, "spread": "0.04 eV (10%)"}, "vibrations": "calculated", "log10_prefactor_per_second_at_250_C": 11.6}, "other_reactions": [{"equation": "AcOH → OAc* + H*, by O–H scission, opening one of the face's Si–O bonds", "notes_on_the_results": {"doubts": ["At 250 °C its product mostly falls back."]}}], "notes_on_the_results": {"doubts": ["The search for poses also met a reacted state (AcOH → C₂H₄O₂(CH₃)*, with what it took from the face in brackets) at about -1.0 eV in r²SCAN+rVV10, below the bound molecule and every product on the surface that is given. No path to it is given, so the molecule may be held more firmly than these values and rates suggest."]}}}, "inhibitor_layers": {"Ru(0001)": {"form": "a layer of C₂H₃O₂ from AcOH, held by O–Ru bonds (AcOH → C₂H₃O₂* + ½ H₂)", "molecules_in_the_cell": 12, "molecules_per_nm2": 7.6, "height_Å": 4.6, "bonds_to_the_face": {"O–Ru": {"for_each_molecule": 2.0, "mean_Å": 2.08}}, "share_of_the_face_hidden_from_above": 0.99, "widest_opening_from_above_Å": 0.4, "widest_opening_with_one_missing_Å": 2.1, "energy_of_adding_the_first_eV": {"r²SCAN+rVV10": -1.55, "rev-vdW-DF2": -1.35, "optB88-vdW": -1.44, "spread": "0.20 eV (13%)"}, "loss_by_heat": {"equation": "C₂H₃O₂* → C₂H₃O* + O*", "doubts": ["An acid's layer on a metal may also decompose by C–H scission, which wasn't searched, and so may go far sooner than this.", "Some of these results are doubtful; see the notes after them."], "reaction_energy_eV": {"r²SCAN+rVV10": 2.07, "rev-vdW-DF2": 2.01, "optB88-vdW": 2.04, "spread": "0.06 eV (3%)"}, "vibrations": "calculated and estimated", "log10_rate_of_crossing_its_top_per_molecule_per_second": {"r²SCAN+rVV10": [-19.1, -12.9, -8.7], "rev-vdW-DF2": [-18.3, -12.3, -8.2], "optB88-vdW": [-19.3, -13.0, -8.8], "spread": [1.0, 0.7, 0.6]}, "notes_on_the_results": {"doubts": ["By r²SCAN+rVV10 at 250 °C its product mostly falls back, so its rate of crossing is an upper limit on its decomposing by this path.", "In C₂H₃O₂* → C₂H₃O* + O* nothing was followed to the gas. Its products lie where the path ended, which may be far above their lowest places. So the molecule may decompose nearly as fast as it crosses that top."]}}, "loss_by_H₂": {"equation": "C₂H₃O₂* + H₂ → AcOH + H*", "doubts": ["Some of these results are doubtful; see the notes after them."], "reaction_energy_with_the_by_product_in_the_gas_eV": {"r²SCAN+rVV10": 1.78, "rev-vdW-DF2": 1.55, "optB88-vdW": 1.76, "spread": "0.23 eV (13%)"}, "vibrations": "calculated", "notes_on_the_results": {"doubts": ["This is of H₂'s binding. The face has rearranged under the bound molecule, in that 1 of its Ru–O bonds parted. The binding includes that, and no barrier to it was searched for."]}}}, "SiOCH": {"form": "a layer of C₂H₃O₂ from AcOH, held by O–Si bonds, in place of some of the face's OH (AcOH + OH* → C₂H₃O₂* + H₂O)", "doubts": ["Some of these results are doubtful; see the notes after them."], "molecules_in_the_cell": 1, "molecules_per_nm2": 0.7, "height_Å": 2.2, "bonds_to_the_face": {"O–Si": {"for_each_molecule": 1.0, "mean_Å": 1.66}}, "share_of_the_face_hidden_from_above": 0.12, "widest_opening_from_above_Å": 12.2, "face's_protons_left_in_the_cell": {"O–H": 1}, "energy_of_adding_the_first_eV": {"r²SCAN+rVV10": 0.01, "rev-vdW-DF2": 0.06, "optB88-vdW": -0.03, "HSE06-D3(BJ)": 0.01, "ωB97M-V": -0.04, "spread": "0.10 eV"}, "loss_by_H₂": {"equation": "C₂H₃O₂* + H₂ → AcOH + H*", "reaction_energy_with_the_by_product_in_the_gas_eV": {"r²SCAN+rVV10": 1.08, "rev-vdW-DF2": 0.92, "optB88-vdW": 1.07, "HSE06-D3(BJ)": 0.93, "ωB97M-V": 1.06, "spread": "0.16 eV (15%)"}, "vibrations": "calculated"}, "notes_on_the_results": {"doubts": ["Molecules in another form might fill that."]}}}, "precursor_on_a_full_layer": {"Ru(0001)": {"cell": "1.57 nm², with 184 atoms in the slab and its layer, 2×2 k-points and a cutoff of 540 eV", "whole_molecule": {"held_by": "no bond or hydrogen bond, going by distances", "shortest_distances_Å": {"its N to an inhibitor's H": 2.45}, "height_of_its_Ru_above_the_undisturbed_layer's_highest_heavy_atom_Å": 3.9, "bader_charge_of_the_bound_molecule_e": 0.01, "binding_energy_eV": {"r²SCAN+rVV10": -0.55, "rev-vdW-DF2": -0.46, "optB88-vdW": -0.7, "spread": "0.24 eV (44%)"}, "vibrations": "estimated", "desorption": {"log10_rate_constant_per_second": {"r²SCAN+rVV10": [12.8, "at once", "at once"], "rev-vdW-DF2": ["at once", "at once", "at once"], "optB88-vdW": [11.0, 12.3, "at once"]}}}}}, "precursor_on_a_layer_with_one_molecule_missing": {"Ru(0001)": {"cell": "1.57 nm², with 177 atoms in the slab and its layer, 2×2 k-points and a cutoff of 540 eV", "whole_molecule": {"held_by": "no bond or hydrogen bond, going by distances", "shortest_distances_Å": {"its C to an inhibitor's H": 2.52}, "height_of_its_Ru_above_the_undisturbed_layer's_highest_heavy_atom_Å": 3.2, "bader_charge_of_the_bound_molecule_e": 0.02, "binding_energy_eV": {"r²SCAN+rVV10": -0.63, "rev-vdW-DF2": -0.52, "optB88-vdW": -0.78, "spread": "0.26 eV (41%)"}, "vibrations": "estimated", "desorption": {"log10_prefactor_per_second_at_250_C": 18.0, "log10_rate_constant_per_second": {"r²SCAN+rVV10": [11.7, 12.9, "at once"], "rev-vdW-DF2": ["at once", "at once", "at once"], "optB88-vdW": [10.0, 11.5, 12.5]}}}, "fastest_reaction_by_r²SCAN+rVV10_at_250_C": {"equation": "Ru(EtCp)(NC₄H₄) → C₁₁H₁₂NRu* + H*, by C–H scission", "doubts": ["Some of these results are doubtful; see the notes after them."], "sort": "scission of one of its C–H bonds", "lengths_at_its_top_Å": {"C–H, parting": 1.58}, "reaction_energy_eV": {"r²SCAN+rVV10": 0.52, "rev-vdW-DF2": 0.9, "optB88-vdW": 0.67, "spread": "0.38 eV (73%)"}, "vibrations": "estimated", "log10_prefactor_per_second_at_250_C": 11.2, "notes_on_the_results": {"doubts": ["By r²SCAN+rVV10 at 250 °C its H could return within a second, so its rate holds only if that H is carried off."]}}}, "SiOCH": "The cell holds one molecule, so this is the clean surface."}, "comparison": {"about": "These are calculated steps on ideal slabs, and no forecast of whether or where a film grows, even where the methods agree. A rule that we built on such steps called 22 of 50 published cases of selective deposition rightly (44%), where always saying “no selectivity” gets 25. What follows comes from the same states as the rates above. The precursor's uptake is how often an empty site gains it for at least a second. Where the bound molecule stays that long, every collision is assumed to count, less any that a calculated saddle before that state turns back. Otherwise it's the collisions times the chance of its likeliest reaction that leaves its central atom there. It has a range where a product can fall back or carry that atom off, or where the whole molecule, if it ignored its neighbours, would fill most sites but leaves within a second, as the further step that uses that state up takes a second or no time. Where r²SCAN+rVV10 has a by-product leave within that second, its calculated exit is the further step, and gives no range. By our own criterion the inhibitor stays where a lone molecule takes the layer's form within 100 s at 100 Pa, and then can't return to the gas within a second. A form that loses an H to a metal, or an acidic one to a bare metallic nitride's N or a metal's adsorbed O (whose hop to the metal is assumed), stays instead unless it's over 0.2 eV uphill in free energy, with that H adsorbed or gone as H₂ at 0.1 Pa, and always where we lack the H's energy. The layer is then taken to be complete, unless heat removes one of its molecules, or takes one over the top of a scission on a metal (other than a β hydrogen's), within a second, which may only thin it, and the precursor then has no rate. Nor has it where a form that wouldn't last crosses such a top, or loses one of two fragments other than H, sooner than it returns to the gas. Otherwise, where no form stays the surface is taken to be clean, though a few molecules may still break there, and where only another form does, whose layer wasn't calculated, the precursor has no rate. A layer is full by our own cut-off on what a further molecule gains, and a missing molecule's site is as it was before the inhibitor came. Further bonds, cross-links and reactions of a molecule's leftover ligands are left out, and only a few sorts of loss were searched. A form that has given off a by-product is assumed not to return, though on a hydroxylated oxide it might, by taking a neighbouring OH's proton.", "the_inhibitor's_fate": {"Ru(0001)": {"note": "These leave out a possible way of decomposing, which wasn't searched.", "r²SCAN+rVV10": ["stays", "stays", "stays"], "rev-vdW-DF2": ["stays", "stays", "stays"], "optB88-vdW": ["stays", "stays", "stays"]}, "SiOCH": {"note": "These leave out its decomposition, which has no calculated rate.", "r²SCAN+rVV10": ["stays", "stays", "stays"], "rev-vdW-DF2": ["stays", "stays", "stays"], "optB88-vdW": ["stays", "stays", "stays"], "HSE06-D3(BJ)": ["stays", "stays", "stays"], "ωB97M-V": ["stays", "stays", "stays"]}}, "log10_of_the_precursor's_uptake_on_Ru(0001)_over_that_on_SiOCH": {"without the inhibitor": {"r²SCAN+rVV10": [13.9, 11.4, 9.7], "rev-vdW-DF2": [12.8, 10.5, 9.0], "optB88-vdW": [10.0, 8.2, 7.0], "spread": [3.9, 3.2, 2.7]}}, "at_250_C": {"the inhibitor": "By r²SCAN+rVV10, on Ru(0001) the inhibitor stays, and on SiOCH it stays. On Ru(0001) the layer may decompose far sooner than calculated, by a scission that wasn't searched. On SiOCH the layer that we call full hides only 12% of the face, not counting any groups of the face's own. On SiOCH no rate is given for the layer's loss by heat. The film's own surface is like Ru(0001), so in this model further doses of the inhibitor would fare on the film as they do there.", "without the inhibitor": "By r²SCAN+rVV10, on Ru(0001) the precursor binds by 4.4 eV and stays, and is assumed to be taken up at every collision, which is an upper limit, as any barrier on its way in is left out. On Ru(0001) its bound state already has a bond far longer than in the gas, and so is partly reacted. On SiOCH the precursor is taken up by reacting (O–H* + Ru(EtCp)(NC₄H₄) → O–Ru(EtCp)* + pyrrole), at about 10^-7 s⁻¹. On SiOCH that reaction may have an easier way than the one that is given, so the rate may be too low. Its calculated uptake is at least tenfold faster on Ru(0001) by all 3 methods."}}, "run_times": {"about": "Measured hours of all the calculations that this pair draws on, most of which other records share. A card is a GPU.", "programs": ["dft", "dft", "PET-MAD-S 1.6.0", "dft-python", "simple-dftd3 1.7"], "r²SCAN+rVV10": {"core_hours": 1880.79, "card_hours": 0.59}, "rev-vdW-DF2": {"core_hours": 298.23}, "optB88-vdW": {"core_hours": 280.28}, "HSE06-D3(BJ)": {"core_hours": 36.79, "card_hours": 0.09}, "ωB97M-V": {"core_hours": 184.42, "card_hours": 0.18}, "searches, and other runs": {"core_hours": 911.58, "card_hours": 0.29}}}